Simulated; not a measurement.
{"material": "amorphous Si₀.₉Ta₀.₁O₁.₄₉N₀.₃₇ on GaN", "family": "amorphous insulators on GaN and silicon carbide", "design": {"channel": "GaN", "host": "Si", "guest": "Ta", "share": 0.1, "nitrogen": 0.2}, "what": "one periodic stack of amorphous Si₀.₉Ta₀.₁O₁.₄₉N₀.₃₇ and GaN(0001), with two interfaces", "formula": "Ga120Ta4H18N138O70Si39", "method": "Quenched from the melt with the learned potential PET-MAD, and partly relaxed in r²SCAN with the channel's inner planes held. The barriers use this stack's line-up, HSE06 edges for the channel, and dielectric-dependent PBE0 edges for the vibrating glass. The channel is two mirrored halves, whose backs are capped with hydrogen and face each other across a gap.", "check_against_measurements": {"summary": "Barriers for holes were compared with 18 photoemission values from three groups, mostly of simple oxides on GaN. A change of insulator within one group's values was 0.63 eV off, against 1.03 eV for predicting no change, but among the metal oxides alone it was hardly better than predicting no change. Barriers for electrons failed the same check (1.6 eV off, no better than no change), and oxynitrides, the interface's own dipole and the other properties are unchecked.", "properties": {"barrier for holes": {"bar": "missed, with an error in a change of 0.63 eV, where 0.5 was allowed and predicting no change gives 1.03", "least_change_taken_as_resolved": "0.65 eV"}}, "failed": {"barrier for electrons": "an error in a change of 1.63 eV, against a bar of 0.50 and 1.60 for predicting no change"}}, "known_limit": "Against 12 measured cases on GaN and SiC, ten of this method's conduction edges were within about 0.8 eV, as often high as low. MgO's was about 3 eV too low, and that of an oxide of Al and Ti 1.5 eV too high. So a change in the barrier for electrons between insulators was no better than predicting none.", "caveats": ["By our own rule, a cell is partly crystallised if its cations' strongest Bragg peak is over half a perfect crystal's. Glassy ones have 0.15 to 0.4 of it, and some lie between.", "The hybrid's gaps of these glasses can miss those of real films by about 2 eV either way. Silica's is 9.9 eV against a measured 8.9 (Afanas'ev and Stesmans, 2000), and MgO's barriers on GaN are 2.3 eV for holes and 0.1 for electrons, against a measured 1.2 and 2.8 (Supardan and colleagues, 2019)."], "against_photoemission": "This very pair wasn't compared. In the check's SiO₂ on GaN, the barrier for holes is within 0.1 eV of the median of 2 series of measurements (whose values span 1.2 eV). Nitrogen moves the valence edge, and this design may miss by another amount.", "quench_ps": 13.8, "partly_crystallised": false, "strongest_bragg_peak_of_the_cations": 0.159, "barriers_ev": {"electrons": 3.089, "holes": 0.801}, "r2scan_gap_at_one_k_point_ev": 1.145, "largest_force_left_ev_angstrom": 0.096, "structure_from_learned_potential": {"lattice_angstrom": [[9.567, 5.524, 0.0], [-9.567, 5.524, 0.0], [0.0, 0.0, 47.2]], "sites_fractional": [["Ga", 0.0027, 0.5079, 0.596], ["Ga", 0.1704, 0.8351, 0.5928], ["Ga", 0.0254, 0.0097, 0.5975], ["Ga", 0.1753, 0.3428, 0.5967], ["Ga", 0.3301, 0.6657, 0.5967], ["Ga", 0.3421, 0.1831, 0.5973], ["Ga", 0.5072, 0.5037, 0.5905], ["Ga", 0.6751, 0.8392, 0.5934], ["Ga", 0.5038, 0.0054, 0.5887], ["Ga", 0.6729, 0.3364, 0.5934], ["Ga", 0.8408, 0.6723, 0.5876], ["Ga", 0.8394, 0.1732, 0.5944], ["N", 0.1705, 0.6684, 0.5799], ["N", 0.3374, 0.009, 0.5825], ["N", 0.1763, 0.1791, 0.5813], ["N", 0.3412, 0.5072, 0.5811], ["N", 0.5021, 0.8355, 0.5827], ["N", 0.5065, 0.337, 0.5794], ["N", 0.6716, 0.6726, 0.5784], ["N", 0.8477, 0.0069, 0.5835], ["N", 0.6705, 0.1689, 0.5794], ["N", 0.8359, 0.5011, 0.5792], ["N", 0.0079, 0.8427, 0.5791], ["N", 0.0065, 0.3417, 0.5824], ["Ga", 0.1666, 0.6659, 0.5394], ["Ga", 0.3324, 0.0018, 0.5395], ["Ga", 0.1679, 0.1687, 0.5403], ["Ga", 0.3331, 0.5004, 0.5397], ["Ga", 0.4992, 0.8314, 0.5394], ["Ga", 0.5, 0.3326, 0.5389], ["Ga", 0.6665, 0.667, 0.5378], ["Ga", 0.837, 0.0017, 0.5406], ["Ga", 0.6683, 0.1682, 0.5383], ["Ga", 0.834, 0.4988, 0.5385], ["Ga", 0.002, 0.8365, 0.5384], ["Ga", 0.0019, 0.3354, 0.5404], ["N", 0.0, 0.5, 0.5259], ["N", 0.1667, 0.8333, 0.5259], ["N", 0.0, 0.0, 0.5259], ["N", 0.1667, 0.3333, 0.5259], ["N", 0.3333, 0.6667, 0.5259], ["N", 0.3333, 0.1667, 0.5259], ["N", 0.5, 0.5, 0.5259], ["N", 0.6667, 0.8333, 0.5259], ["N", 0.5, 0.0, 0.5259], ["N", 0.6667, 0.3333, 0.5259], ["N", 0.8333, 0.6667, 0.5259], ["N", 0.8333, 0.1667, 0.5259], ["Ga", 0.0, 0.5, 0.4844], ["Ga", 0.1667, 0.8333, 0.4844], ["Ga", 0.0, 0.0, 0.4844], ["Ga", 0.1667, 0.3333, 0.4844], ["Ga", 0.3333, 0.6667, 0.4844], ["Ga", 0.3333, 0.1667, 0.4844], ["Ga", 0.5, 0.5, 0.4844], ["Ga", 0.6667, 0.8333, 0.4844], ["Ga", 0.5, 0.0, 0.4844], ["Ga", 0.6667, 0.3333, 0.4844], ["Ga", 0.8333, 0.6667, 0.4844], ["Ga", 0.8333, 0.1667, 0.4844], ["N", 0.1667, 0.6667, 0.4708], ["N", 0.3333, 1.0, 0.4708], ["N", 0.1667, 0.1667, 0.4708], ["N", 0.3333, 0.5, 0.4708], ["N", 0.5, 0.8333, 0.4708], ["N", 0.5, 0.3333, 0.4708], ["N", 0.6667, 0.6667, 0.4708], ["N", 0.8333, 1.0, 0.4708], ["N", 0.6667, 0.1667, 0.4708], ["N", 0.8333, 0.5, 0.4708], ["N", 0.0, 0.8333, 0.4708], ["N", 1.0, 0.3333, 0.4708], ["Ga", 0.1667, 0.6667, 0.4294], ["Ga", 0.3333, 1.0, 0.4294], ["Ga", 0.1667, 0.1667, 0.4294], ["Ga", 0.3333, 0.5, 0.4294], ["Ga", 0.5, 0.8333, 0.4294], ["Ga", 0.5, 0.3333, 0.4294], ["Ga", 0.6667, 0.6667, 0.4294], ["Ga", 0.8333, 1.0, 0.4294], ["Ga", 0.6667, 0.1667, 0.4294], ["Ga", 0.8333, 0.5, 0.4294], ["Ga", 0.0, 0.8333, 0.4294], ["Ga", 1.0, 0.3333, 0.4294], ["N", 0.0, 0.5, 0.4158], ["N", 0.1667, 0.8333, 0.4158], ["N", 0.0, 0.0, 0.4158], ["N", 0.1667, 0.3333, 0.4158], ["N", 0.3333, 0.6667, 0.4158], ["N", 0.3333, 0.1667, 0.4158], ["N", 0.5, 0.5, 0.4158], ["N", 0.6667, 0.8333, 0.4158], ["N", 0.5, 0.0, 0.4158], ["N", 0.6667, 0.3333, 0.4158], ["N", 0.8333, 0.6667, 0.4158], ["N", 0.8333, 0.1667, 0.4158], ["Ga", 0.0, 0.5, 0.3743], ["Ga", 0.1667, 0.8333, 0.3743], ["Ga", 0.0, 0.0, 0.3743], ["Ga", 0.1667, 0.3333, 0.3743], ["Ga", 0.3333, 0.6667, 0.3743], ["Ga", 0.3333, 0.1667, 0.3743], ["Ga", 0.5, 0.5, 0.3743], ["Ga", 0.6667, 0.8333, 0.3743], ["Ga", 0.5, 0.0, 0.3743], ["Ga", 0.6667, 0.3333, 0.3743], ["Ga", 0.8333, 0.6667, 0.3743], ["Ga", 0.8333, 0.1667, 0.3743], ["N", 0.1667, 0.6667, 0.3608], ["N", 0.3333, 1.0, 0.3608], ["N", 0.1667, 0.1667, 0.3608], ["N", 0.3333, 0.5, 0.3608], ["N", 0.5, 0.8333, 0.3608], ["N", 0.5, 0.3333, 0.3608], ["N", 0.6667, 0.6667, 0.3608], ["N", 0.8333, 1.0, 0.3608], ["N", 0.6667, 0.1667, 0.3608], ["N", 0.8333, 0.5, 0.3608], ["N", 0.0, 0.8333, 0.3608], ["N", 1.0, 0.3333, 0.3608], ["H", 0.3333, 1.0, 0.3392], ["H", 0.1667, 0.1667, 0.3392], ["H", 0.3333, 0.5, 0.3392], ["H", 0.5, 0.8333, 0.3392], ["H", 0.6667, 0.6667, 0.3392], ["H", 0.6667, 0.1667, 0.3392], ["H", 0.8333, 0.5, 0.3392], ["H", 0.0, 0.8333, 0.3392], ["H", 1.0, 0.3333, 0.3392], ["Ga", 0.0059, 0.5032, 0.9978], ["Ga", 0.1678, 0.8336, 0.0006], ["Ga", 0.9999, 0.0008, 0.9983], ["Ga", 0.161, 0.3284, 0.9999], ["Ga", 0.3329, 0.6642, 0.9957], ["Ga", 0.3255, 0.1594, 0.0006], ["Ga", 0.4923, 0.486, 0.0047], ["Ga", 0.6621, 0.8329, 0.0009], ["Ga", 0.4994, 0.0076, 0.9995], ["Ga", 0.6757, 0.3369, 0.0], ["Ga", 0.8216, 0.6634, 0.9985], ["Ga", 0.8325, 0.1658, 0.0067], ["N", 0.1707, 0.6669, 0.0129], ["N", 0.3308, 0.9989, 0.0154], ["N", 0.1622, 0.1638, 0.0147], ["N", 0.3275, 0.4969, 0.0133], ["N", 0.4951, 0.8351, 0.0118], ["N", 0.5013, 0.3242, 0.0142], ["N", 0.658, 0.663, 0.0145], ["N", 0.8299, 0.9967, 0.0137], ["N", 0.6684, 0.1681, 0.0147], ["N", 0.8399, 0.5069, 0.0131], ["N", 0.9926, 0.83, 0.0115], ["N", 0.9973, 0.3333, 0.0141], ["Ga", 0.1678, 0.6668, 0.0542], ["Ga", 0.3329, 0.9999, 0.0555], ["Ga", 0.1662, 0.1661, 0.0551], ["Ga", 0.3315, 0.5005, 0.0548], ["Ga", 0.4979, 0.8331, 0.054], ["Ga", 0.5, 0.3307, 0.0555], ["Ga", 0.6667, 0.6666, 0.0556], ["Ga", 0.8334, 0.9984, 0.0556], ["Ga", 0.6653, 0.1666, 0.056], ["Ga", 0.8352, 0.5016, 0.0544], ["Ga", 0.999, 0.8328, 0.0539], ["Ga", 0.0013, 0.3352, 0.0555], ["N", 0.0, 0.5, 0.0686], ["N", 0.1667, 0.8333, 0.0686], ["N", 0.0, 0.0, 0.0686], ["N", 0.1667, 0.3333, 0.0686], ["N", 0.3333, 0.6667, 0.0686], ["N", 0.3333, 0.1667, 0.0686], ["N", 0.5, 0.5, 0.0686], ["N", 0.6667, 0.8333, 0.0686], ["N", 0.5, 0.0, 0.0686], ["N", 0.6667, 0.3333, 0.0686], ["N", 0.8333, 0.6667, 0.0686], ["N", 0.8333, 0.1667, 0.0686], ["Ga", 0.0, 0.5, 0.11], ["Ga", 0.1667, 0.8333, 0.11], ["Ga", 0.0, 0.0, 0.11], ["Ga", 0.1667, 0.3333, 0.11], ["Ga", 0.3333, 0.6667, 0.11], ["Ga", 0.3333, 0.1667, 0.11], ["Ga", 0.5, 0.5, 0.11], ["Ga", 0.6667, 0.8333, 0.11], ["Ga", 0.5, 0.0, 0.11], ["Ga", 0.6667, 0.3333, 0.11], ["Ga", 0.8333, 0.6667, 0.11], ["Ga", 0.8333, 0.1667, 0.11], ["N", 0.1667, 0.6667, 0.1236], ["N", 0.3333, 1.0, 0.1236], ["N", 0.1667, 0.1667, 0.1236], ["N", 0.3333, 0.5, 0.1236], ["N", 0.5, 0.8333, 0.1236], ["N", 0.5, 0.3333, 0.1236], ["N", 0.6667, 0.6667, 0.1236], ["N", 0.8333, 1.0, 0.1236], ["N", 0.6667, 0.1667, 0.1236], ["N", 0.8333, 0.5, 0.1236], ["N", 0.0, 0.8333, 0.1236], ["N", 1.0, 0.3333, 0.1236], ["Ga", 0.1667, 0.6667, 0.1651], ["Ga", 0.3333, 1.0, 0.1651], ["Ga", 0.1667, 0.1667, 0.1651], ["Ga", 0.3333, 0.5, 0.1651], ["Ga", 0.5, 0.8333, 0.1651], ["Ga", 0.5, 0.3333, 0.1651], ["Ga", 0.6667, 0.6667, 0.1651], ["Ga", 0.8333, 1.0, 0.1651], ["Ga", 0.6667, 0.1667, 0.1651], ["Ga", 0.8333, 0.5, 0.1651], ["Ga", 0.0, 0.8333, 0.1651], ["Ga", 1.0, 0.3333, 0.1651], ["N", 0.0, 0.5, 0.1786], ["N", 0.1667, 0.8333, 0.1786], ["N", 0.0, 0.0, 0.1786], ["N", 0.1667, 0.3333, 0.1786], ["N", 0.3333, 0.6667, 0.1786], ["N", 0.3333, 0.1667, 0.1786], ["N", 0.5, 0.5, 0.1786], ["N", 0.6667, 0.8333, 0.1786], ["N", 0.5, 0.0, 0.1786], ["N", 0.6667, 0.3333, 0.1786], ["N", 0.8333, 0.6667, 0.1786], ["N", 0.8333, 0.1667, 0.1786], ["Ga", 0.0, 0.5, 0.2201], ["Ga", 0.1667, 0.8333, 0.2201], ["Ga", 0.0, 0.0, 0.2201], ["Ga", 0.1667, 0.3333, 0.2201], ["Ga", 0.3333, 0.6667, 0.2201], ["Ga", 0.3333, 0.1667, 0.2201], ["Ga", 0.5, 0.5, 0.2201], ["Ga", 0.6667, 0.8333, 0.2201], ["Ga", 0.5, 0.0, 0.2201], ["Ga", 0.6667, 0.3333, 0.2201], ["Ga", 0.8333, 0.6667, 0.2201], ["Ga", 0.8333, 0.1667, 0.2201], ["N", 0.1667, 0.6667, 0.2337], ["N", 0.3333, 1.0, 0.2337], ["N", 0.1667, 0.1667, 0.2337], ["N", 0.3333, 0.5, 0.2337], ["N", 0.5, 0.8333, 0.2337], ["N", 0.5, 0.3333, 0.2337], ["N", 0.6667, 0.6667, 0.2337], ["N", 0.8333, 1.0, 0.2337], ["N", 0.6667, 0.1667, 0.2337], ["N", 0.8333, 0.5, 0.2337], ["N", 0.0, 0.8333, 0.2337], ["N", 1.0, 0.3333, 0.2337], ["H", 0.3333, 1.0, 0.2553], ["H", 0.1667, 0.1667, 0.2553], ["H", 0.3333, 0.5, 0.2553], ["H", 0.5, 0.8333, 0.2553], ["H", 0.6667, 0.6667, 0.2553], ["H", 0.6667, 0.1667, 0.2553], ["H", 0.8333, 0.5, 0.2553], ["H", 0.0, 0.8333, 0.2553], ["H", 1.0, 0.3333, 0.2553], ["O", 0.919, 0.7702, 0.7643], ["Si", 0.416, 0.1329, 0.8253], ["Ta", 0.5849, 0.809, 0.8097], ["O", 0.5843, 0.3989, 0.6794], ["O", 0.0831, 0.4929, 0.9639], ["O", 0.323, 0.2091, 0.8319], ["O", 0.8919, 0.1739, 0.6796], ["Si", 0.3346, 0.0127, 0.9493], ["O", 0.133, 0.7988, 0.6296], ["O", 0.2324, 0.8835, 0.8681], ["O", 0.3608, 0.8675, 0.7035], ["O", 0.1562, 0.6699, 0.9215], ["O", 0.2085, 0.3572, 0.8075], ["N", 0.7576, 0.4169, 0.8546], ["O", 0.6599, 0.9083, 0.8434], ["N", 0.8964, 0.6982, 0.8181], ["Ta", 0.0505, 0.1646, 0.8067], ["Si", 0.816, 0.1976, 0.9106], ["O", 0.5778, 0.6119, 0.9091], ["Si", 0.9649, 0.3425, 0.6921], ["O", 0.6706, 0.7953, 0.631], ["Si", 0.0884, 0.7742, 0.8845], ["Si", 0.8349, 0.6104, 0.7528], ["O", 0.8273, 0.3469, 0.6794], ["O", 0.7395, 0.175, 0.8396], ["N", 0.0437, 0.8296, 0.9121], ["O", 0.6516, 0.324, 0.632], ["Si", 0.2398, 0.5014, 0.6548], ["O", 0.3629, 0.9979, 0.9152], ["Si", 0.0133, 0.1546, 0.9451], ["O", 0.802, 0.1909, 0.6305], ["O", 0.1184, 0.0266, 0.6321], ["O", 0.4953, 0.0952, 0.758], ["O", 0.9803, 0.7286, 0.6742], ["Si", 0.5252, 0.4757, 0.7514], ["Si", 0.2882, 0.4948, 0.7878], ["O", 0.0611, 0.1429, 0.7283], ["O", 0.9317, 0.1115, 0.8388], ["Si", 0.1962, 0.3311, 0.9033], ["O", 0.7285, 0.6369, 0.8635], ["O", 0.4079, 0.6397, 0.8056], ["N", 0.3755, 0.2365, 0.6366], ["Si", 0.8404, 0.6032, 0.846], ["O", 0.1348, 0.2842, 0.9624], ["O", 0.2691, 0.1023, 0.7392], ["O", 0.8748, 0.1748, 0.9404], ["Si", 0.3432, 0.2772, 0.8646], ["N", 0.8132, 0.6268, 0.7169], ["O", 0.9469, 0.6287, 0.955], ["Si", 0.6573, 0.5429, 0.6984], ["O", 0.3722, 0.5493, 0.6768], ["O", 0.5714, 0.2502, 0.8138], ["O", 0.0693, 0.1792, 0.9122], ["N", 0.7275, 0.3591, 0.961], ["Si", 0.6948, 0.6718, 0.6406], ["O", 0.5783, 0.7951, 0.6971], ["Si", 0.4597, 0.6365, 0.7045], ["O", 0.7993, 0.084, 0.8867], ["O", 0.9164, 0.5213, 0.759], ["Si", 0.9906, 0.683, 0.6428], ["O", 0.397, 0.4708, 0.7686], ["Si", 0.1421, 0.0646, 0.717], ["Si", 0.8572, 0.4669, 0.8854], ["Si", 0.9423, 0.1763, 0.742], ["O", 0.2868, 0.1405, 0.8846], ["O", 0.1295, 0.6376, 0.7268], ["O", 0.9627, 0.5325, 0.6328], ["Si", 0.435, 0.165, 0.7362], ["O", 0.3678, 0.6578, 0.7286], ["O", 0.4567, 0.4391, 0.9648], ["Si", 0.047, 0.5008, 0.7477], ["O", 0.7407, 0.8131, 0.7955], ["O", 0.5116, 0.281, 0.9282], ["N", 0.7544, 0.5008, 0.909], ["O", 0.1979, 0.3671, 0.6348], ["Si", 0.5386, 0.356, 0.6465], ["O", 0.5432, 0.9287, 0.7903], ["Si", 0.6362, 0.5299, 0.8886], ["O", 0.5682, 0.5125, 0.6301], ["Si", 0.4497, 0.0123, 0.6847], ["O", 0.8653, 0.8931, 0.6906], ["O", 0.1663, 0.513, 0.7714], ["N", 0.2958, 0.1415, 0.9603], ["Ta", 0.7437, 0.9722, 0.696], ["O", 0.6777, 0.5462, 0.7669], ["O", 0.106, 0.4542, 0.6762], ["Si", 0.0843, 0.7543, 0.9378], ["O", 0.6448, 0.8016, 0.9619], ["Si", 0.6486, 0.2514, 0.8439], ["O", 0.6955, 0.6572, 0.6736], ["O", 0.3364, 0.3595, 0.9196], ["Si", 0.604, 0.2173, 0.943], ["N", 0.5007, 0.0717, 0.9627], ["O", 0.0227, 0.9804, 0.7999], ["O", 0.5066, 0.3258, 0.744], ["Si", 0.7832, 0.0695, 0.853], ["O", 0.2863, 0.6357, 0.6342], ["N", 0.2052, 0.858, 0.9618], ["Si", 0.7829, 0.5196, 0.9451], ["O", 0.1771, 0.4607, 0.9115], ["N", 0.6158, 0.0487, 0.6745], ["Si", 0.3884, 0.2948, 0.9439], ["Si", 0.9026, 0.8139, 0.7964], ["O", 0.6618, 0.1731, 0.9156], ["O", 0.2326, 0.332, 0.8696], ["Si", 0.2503, 0.0911, 0.6544], ["Si", 0.1923, 0.5603, 0.9384], ["O", 0.0612, 0.8948, 0.7173], ["O", 0.476, 0.1423, 0.705], ["O", 0.9023, 0.3572, 0.8974], ["N", 0.978, 0.6216, 0.8688], ["N", 0.3582, 0.6341, 0.9537], ["Si", 0.7585, 0.1959, 0.6622], ["O", 0.7176, 0.6068, 0.9613], ["O", 0.317, 0.8275, 0.7598], ["N", 0.4822, 0.1169, 0.8579], ["O", 0.5006, 0.4005, 0.8723], ["N", 0.7828, 0.0452, 0.7313], ["Si", 0.422, 0.9621, 0.7781], ["Si", 0.2944, 0.7538, 0.7287], ["Ta", 0.5303, 0.6299, 0.9465], ["O", 0.3481, 0.9979, 0.8043], ["N", 0.5344, 0.5487, 0.7193], ["O", 0.3395, 0.0071, 0.6606], ["O", 0.8443, 0.6881, 0.6282], ["N", 0.9597, 0.1855, 0.7777], ["Si", 0.3489, 0.0347, 0.8829], ["Si", 0.9237, 0.7866, 0.6996], ["O", 0.966, 0.0092, 0.9606], ["O", 0.2015, 0.1198, 0.6851], ["N", 0.9846, 0.3448, 0.7284]]}, "structure_after_r2scan": {"lattice_angstrom": [[9.567, 5.524, 0.0], [-9.567, 5.524, 0.0], [0.0, 0.0, 47.2]], "sites_fractional": [["Ga", 0.0009, 0.5054, 0.5958], ["Ga", 0.1676, 0.8323, 0.5934], ["Ga", 0.0228, 0.007, 0.5978], ["Ga", 0.1732, 0.3396, 0.5968], ["Ga", 0.3275, 0.6625, 0.5973], ["Ga", 0.34, 0.1801, 0.5975], ["Ga", 0.5046, 0.5011, 0.5908], ["Ga", 0.6737, 0.8371, 0.5941], ["Ga", 0.5033, 0.0044, 0.5893], ["Ga", 0.6706, 0.3351, 0.5934], ["Ga", 0.8388, 0.6703, 0.5882], ["Ga", 0.8366, 0.1706, 0.5946], ["N", 0.1694, 0.6666, 0.5801], ["N", 0.3353, 0.0059, 0.5826], ["N", 0.1744, 0.1763, 0.5814], ["N", 0.3391, 0.505, 0.5811], ["N", 0.5007, 0.8335, 0.5831], ["N", 0.5041, 0.3352, 0.5794], ["N", 0.6697, 0.6702, 0.5788], ["N", 0.8454, 0.0046, 0.5834], ["N", 0.6691, 0.1685, 0.5793], ["N", 0.8346, 0.4999, 0.5792], ["N", 0.0054, 0.8401, 0.5793], ["N", 0.0043, 0.3389, 0.5825], ["Ga", 0.1667, 0.6658, 0.5396], ["Ga", 0.3322, 0.0015, 0.5398], ["Ga", 0.1676, 0.1684, 0.5404], ["Ga", 0.3328, 0.5002, 0.5398], ["Ga", 0.4991, 0.8312, 0.5398], ["Ga", 0.4999, 0.3325, 0.539], ["Ga", 0.6664, 0.6668, 0.5381], ["Ga", 0.8368, 0.0012, 0.5408], ["Ga", 0.668, 0.168, 0.5384], ["Ga", 0.8338, 0.4988, 0.5386], ["Ga", 0.0016, 0.8361, 0.5387], ["Ga", 0.0016, 0.335, 0.5406], ["N", 0.0, 0.5, 0.5259], ["N", 0.1667, 0.8333, 0.5259], ["N", 0.0, 0.0, 0.5259], ["N", 0.1667, 0.3333, 0.5259], ["N", 0.3333, 0.6667, 0.5259], ["N", 0.3333, 0.1667, 0.5259], ["N", 0.5, 0.5, 0.5259], ["N", 0.6667, 0.8333, 0.5259], ["N", 0.5, 0.0, 0.5259], ["N", 0.6667, 0.3333, 0.5259], ["N", 0.8333, 0.6667, 0.5259], ["N", 0.8333, 0.1667, 0.5259], ["Ga", 0.0, 0.5, 0.4844], ["Ga", 0.1667, 0.8333, 0.4844], ["Ga", 0.0, 0.0, 0.4844], ["Ga", 0.1667, 0.3333, 0.4844], ["Ga", 0.3333, 0.6667, 0.4844], ["Ga", 0.3333, 0.1667, 0.4844], ["Ga", 0.5, 0.5, 0.4844], ["Ga", 0.6667, 0.8333, 0.4844], ["Ga", 0.5, 0.0, 0.4844], ["Ga", 0.6667, 0.3333, 0.4844], ["Ga", 0.8333, 0.6667, 0.4844], ["Ga", 0.8333, 0.1667, 0.4844], ["N", 0.1667, 0.6667, 0.4708], ["N", 0.3333, 1.0, 0.4708], ["N", 0.1667, 0.1667, 0.4708], ["N", 0.3333, 0.5, 0.4708], ["N", 0.5, 0.8333, 0.4708], ["N", 0.5, 0.3333, 0.4708], ["N", 0.6667, 0.6667, 0.4708], ["N", 0.8333, 1.0, 0.4708], ["N", 0.6667, 0.1667, 0.4708], ["N", 0.8333, 0.5, 0.4708], ["N", 0.0, 0.8333, 0.4708], ["N", 1.0, 0.3333, 0.4708], ["Ga", 0.1667, 0.6667, 0.4294], ["Ga", 0.3333, 1.0, 0.4294], ["Ga", 0.1667, 0.1667, 0.4294], ["Ga", 0.3333, 0.5, 0.4294], ["Ga", 0.5, 0.8333, 0.4294], ["Ga", 0.5, 0.3333, 0.4294], ["Ga", 0.6667, 0.6667, 0.4294], ["Ga", 0.8333, 1.0, 0.4294], ["Ga", 0.6667, 0.1667, 0.4294], ["Ga", 0.8333, 0.5, 0.4294], ["Ga", 0.0, 0.8333, 0.4294], ["Ga", 1.0, 0.3333, 0.4294], ["N", 0.0, 0.5, 0.4158], ["N", 0.1667, 0.8333, 0.4158], ["N", 0.0, 0.0, 0.4158], ["N", 0.1667, 0.3333, 0.4158], ["N", 0.3333, 0.6667, 0.4158], ["N", 0.3333, 0.1667, 0.4158], ["N", 0.5, 0.5, 0.4158], ["N", 0.6667, 0.8333, 0.4158], ["N", 0.5, 0.0, 0.4158], ["N", 0.6667, 0.3333, 0.4158], ["N", 0.8333, 0.6667, 0.4158], ["N", 0.8333, 0.1667, 0.4158], ["Ga", 0.0, 0.5, 0.3743], ["Ga", 0.1667, 0.8333, 0.3743], ["Ga", 0.0, 0.0, 0.3743], ["Ga", 0.1667, 0.3333, 0.3743], ["Ga", 0.3333, 0.6667, 0.3743], ["Ga", 0.3333, 0.1667, 0.3743], ["Ga", 0.5, 0.5, 0.3743], ["Ga", 0.6667, 0.8333, 0.3743], ["Ga", 0.5, 0.0, 0.3743], ["Ga", 0.6667, 0.3333, 0.3743], ["Ga", 0.8333, 0.6667, 0.3743], ["Ga", 0.8333, 0.1667, 0.3743], ["N", 0.1667, 0.6667, 0.3608], ["N", 0.3333, 1.0, 0.3608], ["N", 0.1667, 0.1667, 0.3608], ["N", 0.3333, 0.5, 0.3608], ["N", 0.5, 0.8333, 0.3608], ["N", 0.5, 0.3333, 0.3608], ["N", 0.6667, 0.6667, 0.3608], ["N", 0.8333, 1.0, 0.3608], ["N", 0.6667, 0.1667, 0.3608], ["N", 0.8333, 0.5, 0.3608], ["N", 0.0, 0.8333, 0.3608], ["N", 1.0, 0.3333, 0.3608], ["H", 0.3333, 1.0, 0.3392], ["H", 0.1667, 0.1667, 0.3392], ["H", 0.3333, 0.5, 0.3392], ["H", 0.5, 0.8333, 0.3392], ["H", 0.6667, 0.6667, 0.3392], ["H", 0.6667, 0.1667, 0.3392], ["H", 0.8333, 0.5, 0.3392], ["H", 0.0, 0.8333, 0.3392], ["H", 1.0, 0.3333, 0.3392], ["Ga", 0.0052, 0.5028, 0.9979], ["Ga", 0.1666, 0.8328, 0.0004], ["Ga", 0.9992, 0.0001, 0.9983], ["Ga", 0.1594, 0.3278, 0.9998], ["Ga", 0.332, 0.6629, 0.9956], ["Ga", 0.3242, 0.1586, 0.0007], ["Ga", 0.492, 0.4857, 0.0047], ["Ga", 0.6614, 0.8314, 0.0007], ["Ga", 0.4977, 0.0068, 0.9994], ["Ga", 0.6749, 0.3357, 0.9999], ["Ga", 0.8213, 0.6615, 0.9982], ["Ga", 0.8319, 0.1656, 0.006], ["N", 0.1702, 0.6667, 0.013], ["N", 0.3297, 0.9982, 0.0153], ["N", 0.1612, 0.1633, 0.0147], ["N", 0.327, 0.4959, 0.0133], ["N", 0.4948, 0.8344, 0.0118], ["N", 0.5006, 0.3237, 0.0143], ["N", 0.658, 0.662, 0.0144], ["N", 0.8292, 0.9963, 0.0136], ["N", 0.6673, 0.167, 0.0146], ["N", 0.839, 0.5055, 0.0131], ["N", 0.9916, 0.8292, 0.0115], ["N", 0.9964, 0.3328, 0.0142], ["Ga", 0.1679, 0.6668, 0.0541], ["Ga", 0.3327, 0.9998, 0.0554], ["Ga", 0.166, 0.1661, 0.0551], ["Ga", 0.3312, 0.5003, 0.0547], ["Ga", 0.4977, 0.8329, 0.0538], ["Ga", 0.4999, 0.3306, 0.0554], ["Ga", 0.6667, 0.6665, 0.0554], ["Ga", 0.8333, 0.9985, 0.0554], ["Ga", 0.6653, 0.1665, 0.0557], ["Ga", 0.8352, 0.5016, 0.0543], ["Ga", 0.9988, 0.8326, 0.0538], ["Ga", 0.0009, 0.335, 0.0554], ["N", 0.0, 0.5, 0.0686], ["N", 0.1667, 0.8333, 0.0686], ["N", 0.0, 0.0, 0.0686], ["N", 0.1667, 0.3333, 0.0686], ["N", 0.3333, 0.6667, 0.0686], ["N", 0.3333, 0.1667, 0.0686], ["N", 0.5, 0.5, 0.0686], ["N", 0.6667, 0.8333, 0.0686], ["N", 0.5, 0.0, 0.0686], ["N", 0.6667, 0.3333, 0.0686], ["N", 0.8333, 0.6667, 0.0686], ["N", 0.8333, 0.1667, 0.0686], ["Ga", 0.0, 0.5, 0.11], ["Ga", 0.1667, 0.8333, 0.11], ["Ga", 0.0, 0.0, 0.11], ["Ga", 0.1667, 0.3333, 0.11], ["Ga", 0.3333, 0.6667, 0.11], ["Ga", 0.3333, 0.1667, 0.11], ["Ga", 0.5, 0.5, 0.11], ["Ga", 0.6667, 0.8333, 0.11], ["Ga", 0.5, 0.0, 0.11], ["Ga", 0.6667, 0.3333, 0.11], ["Ga", 0.8333, 0.6667, 0.11], ["Ga", 0.8333, 0.1667, 0.11], ["N", 0.1667, 0.6667, 0.1236], ["N", 0.3333, 1.0, 0.1236], ["N", 0.1667, 0.1667, 0.1236], ["N", 0.3333, 0.5, 0.1236], ["N", 0.5, 0.8333, 0.1236], ["N", 0.5, 0.3333, 0.1236], ["N", 0.6667, 0.6667, 0.1236], ["N", 0.8333, 1.0, 0.1236], ["N", 0.6667, 0.1667, 0.1236], ["N", 0.8333, 0.5, 0.1236], ["N", 0.0, 0.8333, 0.1236], ["N", 1.0, 0.3333, 0.1236], ["Ga", 0.1667, 0.6667, 0.1651], ["Ga", 0.3333, 1.0, 0.1651], ["Ga", 0.1667, 0.1667, 0.1651], ["Ga", 0.3333, 0.5, 0.1651], ["Ga", 0.5, 0.8333, 0.1651], ["Ga", 0.5, 0.3333, 0.1651], ["Ga", 0.6667, 0.6667, 0.1651], ["Ga", 0.8333, 1.0, 0.1651], ["Ga", 0.6667, 0.1667, 0.1651], ["Ga", 0.8333, 0.5, 0.1651], ["Ga", 0.0, 0.8333, 0.1651], ["Ga", 1.0, 0.3333, 0.1651], ["N", 0.0, 0.5, 0.1786], ["N", 0.1667, 0.8333, 0.1786], ["N", 0.0, 0.0, 0.1786], ["N", 0.1667, 0.3333, 0.1786], ["N", 0.3333, 0.6667, 0.1786], ["N", 0.3333, 0.1667, 0.1786], ["N", 0.5, 0.5, 0.1786], ["N", 0.6667, 0.8333, 0.1786], ["N", 0.5, 0.0, 0.1786], ["N", 0.6667, 0.3333, 0.1786], ["N", 0.8333, 0.6667, 0.1786], ["N", 0.8333, 0.1667, 0.1786], ["Ga", 0.0, 0.5, 0.2201], ["Ga", 0.1667, 0.8333, 0.2201], ["Ga", 0.0, 0.0, 0.2201], ["Ga", 0.1667, 0.3333, 0.2201], ["Ga", 0.3333, 0.6667, 0.2201], ["Ga", 0.3333, 0.1667, 0.2201], ["Ga", 0.5, 0.5, 0.2201], ["Ga", 0.6667, 0.8333, 0.2201], ["Ga", 0.5, 0.0, 0.2201], ["Ga", 0.6667, 0.3333, 0.2201], ["Ga", 0.8333, 0.6667, 0.2201], ["Ga", 0.8333, 0.1667, 0.2201], ["N", 0.1667, 0.6667, 0.2337], ["N", 0.3333, 1.0, 0.2337], ["N", 0.1667, 0.1667, 0.2337], ["N", 0.3333, 0.5, 0.2337], ["N", 0.5, 0.8333, 0.2337], ["N", 0.5, 0.3333, 0.2337], ["N", 0.6667, 0.6667, 0.2337], ["N", 0.8333, 1.0, 0.2337], ["N", 0.6667, 0.1667, 0.2337], ["N", 0.8333, 0.5, 0.2337], ["N", 0.0, 0.8333, 0.2337], ["N", 1.0, 0.3333, 0.2337], ["H", 0.3333, 1.0, 0.2553], ["H", 0.1667, 0.1667, 0.2553], ["H", 0.3333, 0.5, 0.2553], ["H", 0.5, 0.8333, 0.2553], ["H", 0.6667, 0.6667, 0.2553], ["H", 0.6667, 0.1667, 0.2553], ["H", 0.8333, 0.5, 0.2553], ["H", 0.0, 0.8333, 0.2553], ["H", 1.0, 0.3333, 0.2553], ["O", 0.9091, 0.757, 0.7639], ["Si", 0.4108, 0.1274, 0.8248], ["Ta", 0.5741, 0.7951, 0.8094], ["O", 0.5742, 0.3883, 0.6798], ["O", 0.0835, 0.4917, 0.9644], ["O", 0.3199, 0.2057, 0.8315], ["O", 0.8822, 0.1581, 0.6793], ["Si", 0.3309, 0.0111, 0.9489], ["O", 0.1248, 0.7908, 0.6298], ["O", 0.2234, 0.8791, 0.8678], ["O", 0.3484, 0.8528, 0.7032], ["O", 0.1555, 0.6675, 0.922], ["O", 0.1971, 0.3425, 0.8077], ["N", 0.7533, 0.4074, 0.8545], ["O", 0.6465, 0.8933, 0.8436], ["N", 0.8896, 0.6879, 0.8175], ["Ta", 0.0379, 0.1505, 0.8065], ["Si", 0.8093, 0.1888, 0.9101], ["O", 0.5773, 0.6088, 0.9086], ["Si", 0.9547, 0.328, 0.6919], ["O", 0.6721, 0.7917, 0.6316], ["Si", 0.0798, 0.7687, 0.884], ["Si", 0.8264, 0.5955, 0.7533], ["O", 0.816, 0.3298, 0.679], ["O", 0.7299, 0.1625, 0.8402], ["N", 0.0374, 0.8222, 0.912], ["O", 0.6486, 0.3242, 0.6317], ["Si", 0.2322, 0.4921, 0.6552], ["O", 0.358, 0.9974, 0.915], ["Si", 0.0096, 0.1507, 0.9448], ["O", 0.7848, 0.1697, 0.6303], ["O", 0.1121, 0.0197, 0.6323], ["O", 0.4892, 0.0846, 0.7578], ["O", 0.9725, 0.7112, 0.6748], ["Si", 0.5173, 0.4617, 0.7514], ["Si", 0.2791, 0.4785, 0.7876], ["O", 0.0502, 0.125, 0.7288], ["O", 0.9193, 0.0944, 0.8388], ["Si", 0.1944, 0.3299, 0.9031], ["O", 0.7246, 0.6291, 0.863], ["O", 0.3994, 0.6237, 0.8053], ["N", 0.3702, 0.2279, 0.637], ["Si", 0.8349, 0.5936, 0.8455], ["O", 0.1283, 0.2801, 0.9626], ["O", 0.2639, 0.0937, 0.7394], ["O", 0.8684, 0.1661, 0.9401], ["Si", 0.3397, 0.2739, 0.864], ["N", 0.8053, 0.6125, 0.7173], ["O", 0.9448, 0.6254, 0.9553], ["Si", 0.6493, 0.5319, 0.6989], ["O", 0.358, 0.5377, 0.6785], ["O", 0.5667, 0.2425, 0.8135], ["O", 0.0678, 0.1781, 0.9121], ["N", 0.7268, 0.3554, 0.961], ["Si", 0.6902, 0.6643, 0.6412], ["O", 0.5701, 0.7821, 0.6963], ["Si", 0.4513, 0.627, 0.7056], ["O", 0.7891, 0.0714, 0.8869], ["O", 0.9096, 0.5079, 0.7593], ["Si", 0.9845, 0.6721, 0.6432], ["O", 0.3854, 0.4494, 0.7685], ["Si", 0.1357, 0.0516, 0.7173], ["Si", 0.8527, 0.4586, 0.8851], ["Si", 0.9315, 0.1602, 0.7421], ["O", 0.2803, 0.1369, 0.8842], ["O", 0.122, 0.6215, 0.7264], ["O", 0.9602, 0.5234, 0.6328], ["Si", 0.4294, 0.1538, 0.7357], ["O", 0.3668, 0.6543, 0.7305], ["O", 0.4534, 0.4383, 0.9651], ["Si", 0.0387, 0.4855, 0.7476], ["O", 0.7317, 0.8026, 0.7952], ["O", 0.5091, 0.2802, 0.9287], ["N", 0.7517, 0.4951, 0.9088], ["O", 0.1957, 0.36, 0.6349], ["Si", 0.5325, 0.3494, 0.6468], ["O", 0.5295, 0.9145, 0.7906], ["Si", 0.6338, 0.5246, 0.8884], ["O", 0.5602, 0.5072, 0.6304], ["Si", 0.4398, 0.997, 0.6845], ["O", 0.8608, 0.8788, 0.6913], ["O", 0.1579, 0.4976, 0.7711], ["N", 0.2932, 0.1404, 0.9606], ["Ta", 0.7376, 0.9567, 0.6959], ["O", 0.6689, 0.5311, 0.7674], ["O", 0.093, 0.4392, 0.6753], ["Si", 0.0815, 0.7507, 0.9376], ["O", 0.6428, 0.7961, 0.9621], ["Si", 0.6421, 0.2421, 0.8437], ["O", 0.6896, 0.6457, 0.6739], ["O", 0.3339, 0.3593, 0.92], ["Si", 0.6014, 0.2148, 0.9428], ["N", 0.4969, 0.0697, 0.9625], ["O", 0.0137, 0.9688, 0.7994], ["O", 0.5054, 0.3164, 0.7421], ["Si", 0.7711, 0.0542, 0.853], ["O", 0.2819, 0.6274, 0.6347], ["N", 0.2017, 0.8567, 0.9617], ["Si", 0.7815, 0.5157, 0.9449], ["O", 0.1744, 0.4585, 0.9117], ["N", 0.6048, 0.0324, 0.6745], ["Si", 0.3855, 0.2935, 0.9441], ["Si", 0.8932, 0.8026, 0.7958], ["O", 0.6571, 0.1689, 0.9154], ["O", 0.2318, 0.3316, 0.8696], ["Si", 0.2444, 0.0817, 0.6545], ["Si", 0.1919, 0.5585, 0.9386], ["O", 0.0586, 0.8815, 0.7175], ["O", 0.4665, 0.1274, 0.7045], ["O", 0.898, 0.3489, 0.8972], ["N", 0.9724, 0.6143, 0.8686], ["N", 0.3575, 0.6313, 0.9541], ["Si", 0.7482, 0.1773, 0.6625], ["O", 0.714, 0.601, 0.9612], ["O", 0.3019, 0.8188, 0.7597], ["N", 0.4745, 0.1103, 0.8576], ["O", 0.497, 0.395, 0.8725], ["N", 0.7725, 0.03, 0.731], ["Si", 0.4117, 0.9518, 0.778], ["Si", 0.2848, 0.7424, 0.7291], ["Ta", 0.5293, 0.6264, 0.9458], ["O", 0.3403, 0.9921, 0.804], ["N", 0.5279, 0.5403, 0.7198], ["O", 0.3314, 0.9953, 0.6602], ["O", 0.8385, 0.6781, 0.6287], ["N", 0.9464, 0.1719, 0.7777], ["Si", 0.3413, 0.03, 0.8825], ["Si", 0.919, 0.7722, 0.7004], ["O", 0.965, 0.0061, 0.9606], ["O", 0.194, 0.1073, 0.6854], ["N", 0.9755, 0.3294, 0.728]]}, "definitions": "The barrier for holes is the channel's valence edge less the insulator's, and that for electrons is the insulator's conduction edge less the channel's. By our own rule, the glass's valence edge passes over one filled level for every 20 anions, which in oxides usually puts it 0.2 to 0.7 eV under the highest, and with nitrogen can put it further. Its conduction edge passes over up to as many empty levels that are spread over fewer than ten atoms.", "run_times": ["r²SCAN and HSE06 on the channel's crystal (4 atoms): 11 s on 16 vCPUs (Intel Xeon).", "melt, quench and vibrations of the glass with PET-MAD, 6 runs (115 atoms): 1,166 to 3,035 s each on 4 vCPUs (AMD EPYC, Intel Xeon).", "r²SCAN relaxation of the glass in the DFT code, 6 runs (115 atoms): 168 to 322 s each on 16 vCPUs (Intel Xeon).", "levels of the glass in the DFT code, once with HSE06 and twice with dielectric-dependent PBE0, 6 runs (115 atoms): 246 to 887 s each on 16 vCPUs (Intel Xeon).", "melt and quench of the insulator on the channel with PET-MAD, 10 runs (299 atoms): 1,295 to 3,279 s each on 16 vCPUs (AMD EPYC).", "r²SCAN relaxation of the stack in the DFT code, 10 runs (389 atoms): 381 to 1,177 s each on 16 vCPUs (Intel Xeon)."]}